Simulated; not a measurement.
{"formula": "SrCaZnN2", "space_group": "I4mm", "property": "Seebeck coefficient against doping and temperature", "of": {"carriers": "holes"}, "method": {"name": "Boltzmann equation at a constant relaxation time, on HSE06's bands with spin–orbit coupling, as our own script fitted them to its levels and r²SCAN's", "program": "The DFT code and BoltzTraP2 26.3.1", "known_error": "In our only tests with gaps over 1 eV in r²SCAN, on three oxides and TiCoSb, whose gaps reach 2.2 eV, it fell short of all 14 measured coefficients, typically by a third."}, "notes": ["BoltzTraP2 interpolated the bands from 219 k-points that symmetry leaves distinct, and misses further points near the edges by about 1 meV.", "Each mass is that of one parabolic band with as many holes and the same conductivity or Seebeck coefficient.", "While one sign of carrier conducts, the coefficient depends on how the relaxation time changes with energy, and not on its length. The second set of values has scattering in proportion to the density of states, which in doped crystals missed measurements by more, nearly always falling short, and sometimes had the wrong sign.", "The highest power factor is sought among the dopings of 10¹⁷ to 10²¹ per cm³ that give the coefficient the carriers' own sign, and leave the Fermi level within 0.5 eV of the gap.", "Doping only moves the Fermi level in the static crystal's bands, which is crude at 10²¹ per cm³. Phonon drag and polarons are left out, and whether the crystal can be so doped or so heated isn't calculated.", "The remaining notes are on the crystal's structure and ground state.", "The gap in r²SCAN is typically 20 to 30% too narrow, by our tests."], "caution": "Some of these results are doubtful; see the notes after them.", "structure": {"cell": {"a": 3.733, "c": 12.611}, "sites": [["Sr", "2a", 0, 0, 0], ["Ca", "2a", 0, 0, 0.322], ["Zn", "2a", 0, 0, 0.658], ["N", "2a", 0, 0, 0.5134], ["N", "2a", 0, 0, 0.802]], "relaxed_in": "r²SCAN", "starting_structure": "a calculated one from the Open Quantum Materials Database"}, "values": {"net_doping_per_cm3": [1e+18, 1e+19, 1e+20, 1e+21], "seebeck_coefficient_microvolt_per_K": {"300 K": [598, 402, 218, 67], "600 K": [692, 494, 298, 115], "900 K": [736, 537, 340, 149]}, "seebeck_coefficient_with_scattering_by_density_of_states_microvolt_per_K": {"300 K": [508, 314, 151, 55], "600 K": [636, 439, 250, 93], "900 K": [693, 495, 300, 120]}, "seebeck_coefficient_by_axis_microvolt_per_K": {"a": {"300 K": [600, 403, 219, 67], "600 K": [692, 494, 298, 115], "900 K": [736, 537, 340, 149]}, "c": {"300 K": [562, 366, 184, 53], "600 K": [662, 464, 271, 112], "900 K": [729, 532, 337, 169]}}, "conductivity_over_relaxation_time_1e18_per_ohm_m_s": {"300 K": [0.026, 0.26, 2.5, 24], "600 K": [0.024, 0.24, 2.4, 23], "900 K": [0.023, 0.23, 2.3, 22]}, "conductivity_over_relaxation_time_by_axis_1e18_per_ohm_m_s": {"a": {"300 K": [0.038, 0.37, 3.7, 36], "600 K": [0.036, 0.36, 3.6, 34], "900 K": [0.034, 0.34, 3.4, 32]}, "c": {"300 K": [0.0021, 0.02, 0.18, 1.1], "600 K": [0.0015, 0.015, 0.14, 1.1], "900 K": [0.0013, 0.013, 0.13, 1.1]}}, "undoped_seebeck_coefficient_microvolt_per_K": {"900 K": -75}, "undoped_seebeck_coefficient_with_scattering_by_density_of_states_microvolt_per_K": {"900 K": -599}, "undoped_seebeck_coefficient_by_axis_microvolt_per_K": {"a": {"900 K": 176}, "c": {"900 K": -1069}}, "undoped_conductivity_over_relaxation_time_1e18_per_ohm_m_s": {"900 K": 0.00029}, "undoped_conductivity_over_relaxation_time_by_axis_1e18_per_ohm_m_s": {"a": {"900 K": 0.00034}, "c": {"900 K": 0.00017}}, "undoped_carriers_of_each_sign_per_cm3": {"900 K": 5900000000000000.0}, "fermi_level_below_the_valence_band_top_eV": {"300 K": [-0.11, -0.05, 0.02, 0.15], "600 K": [-0.28, -0.16, -0.03, 0.14], "900 K": [-0.47, -0.29, -0.11, 0.12]}, "conductivity_mass_in_electron_masses": {"300 K": [1.1, 1.1, 1.1, 1.2], "600 K": [1.2, 1.2, 1.2, 1.2], "900 K": [1.2, 1.2, 1.2, 1.3]}, "seebeck_mass_in_electron_masses": {"300 K": [2.3, 2.3, 2.4, 2.3], "600 K": [2.3, 2.3, 2.3, 2.1], "900 K": [2.2, 2.2, 2.2, 2.0]}, "highest_power_factor_over_relaxation_time_1e10_W_per_m_K2_s": {"300 K": 15, "600 K": 33, "900 K": 49}, "doping_at_that_power_factor_per_cm3": {"300 K": 3e+20, "600 K": 6e+20, "900 K": 8e+20}, "seebeck_coefficient_at_that_power_factor_microvolt_per_K": {"300 K": 133, "600 K": 158, "900 K": 167}, "gap_of_these_bands_eV": 1.68}, "ground_state": {"method": "r²SCAN", "program": "dft", "energy_above_hull_meV_per_atom": 33, "magnetic_order": "none"}, "notes_on_the_results": {"notes": ["The bands are r²SCAN's, corrected by a fit to HSE06's own levels at 62 k-points. Near the edges the fit misses a point that is left out of it by about 1 meV, on average.", "The bands have a gap of 1.68 eV, against a gap of 1.14 eV in r²SCAN with spin–orbit coupling.", "Within 0.3 eV of their top, the valence bands have maxima at the zone-boundary point k = (0, 0, 1) (one valley) and at the zone-boundary point k = (0, 0, 1) (one valley, 0.04 eV lower). Here k is in the reciprocal axes of the conventional cell. Valleys with a barrier of under 15 meV between them count as one.", "The undoped values hang on the gap, and the coefficient above all on the assumption that electrons and holes have the same relaxation time. At 900 K they hold only for a perfect crystal, since a real one's defects can outnumber so few carriers. At 900 K the coefficient can be tens of μV/K off, since the sums count no state over 18 kT from the Fermi level. At 300 and 600 K the gap is too wide for the sums to give them.", "The values without an axis are for grains of all orientations side by side. It can conduct under 5% as well along c as it does at best, so the coefficient there is of little use."]}, "run_times": {"this_property": ["r²SCAN+SOC single point with band energies, 2 runs (5 atoms, 100 k-points): 17 s (bands at 14 k-points) and 31 s (bands at 48 k-points) on 4 vCPUs (Intel Xeon).", "r²SCAN+SOC single point with band energies, 2 runs (5 atoms, 100 k-points): 5 s (bands at 101 k-points) and 30 s (bands at 173 k-points) on 16 vCPUs.", "Gaussian-process model of a hybrid's correction to the bands, 3 runs: 1 to 2 s each on 4 vCPUs (AMD EPYC), summing to 4 s.", "HSE06+SOC single point with band energies, 2 runs (5 atoms, 72 k-points, light settings): 57 s (bands at 28 k-points) and 70 s (bands at 20 k-points) on 16 vCPUs.", "BoltzTraP2, band interpolation and Boltzmann transport (5 atoms, 12 bands, 219 irreducible k-points): 6 s on 4 vCPUs (AMD EPYC).", "BoltzTraP2, band interpolation and search for valleys (5 atoms, 12 bands, 219 irreducible k-points): 4 s on 4 vCPUs (AMD EPYC).", "Together these used 47 vCPU-minutes."]}}